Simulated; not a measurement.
{"material": "amorphous SiO₂/largely crystalline HfO₂ with an oxide layer of 50% Mg and 50% Th", "family": "dipole layers between amorphous silica and largely crystalline hafnia", "design": {"dopant": "Th", "codopant": "Mg", "share": 50}, "added_cations_1e14_per_cm2": {"Mg": 3.63, "Th": 3.63}, "method": "Learned potentials made this structure. NEP89 quenched the two films, and PET-MAD relaxed them, and then, with every mass set to 25 u, melted the middle of the stack at 5000 K, held it at 3200 K for 4.5 ps, cooled it to 1400 K in 9 ps and then to 100 K, and relaxed it. r²SCAN at 500 eV (PAW, Γ point, dipole correction) then relaxed it for up to 12 steps, towards 0.12 eV/Å. Atoms tagged 0 stayed where the potentials put them, and those tagged 2 moved as one body. The undoped stacks' and crystalline oxides' values were calculated beforehand in the DFT code, with the same PAW files. A threshold shift is the vacuum step of a blank, which is the same stack with a layer of HfO₂, less this stack's.", "check_against_measurements": "This method missed its check: for six elements, differences between mean shifts were 0.32 V off, where 0.25 was allowed and predicting no change gives 0.44. That supports a large change's direction, and not its size. The other quantities are unchecked. No measured shift was compared for Th.", "limits": "There is no silicon channel, gate metal or fixed charge, and the layer was put at the interface by hand. The potentials have no explicit long-range electrostatics. PET-MAD's energies favour large dipoles more than r²SCAN's do, so it probably exaggerates differences between layers. The slab's free faces can set its gap. The melt's height is fixed by an assumed volume for each oxide, which the added thickness mostly repeats.", "note": "This is one small glass. Its step scatters from glass to glass by 0.6 to 1.2 V, depending on the layer, so only the mean of many is a prediction. A state's shares are as the DFT code divides it among the atoms, and another division would give other shares.", "zero_of_the_shifts": "The blank only adds HfO₂ to HfO₂, which should shift nothing, yet its vacuum step lies 0.26 ± 0.05 V from that of the stack with no layer, for an unknown cause. So the zero of these shifts is unsure by about that much, and those from the blank were mostly more negative than the measured ones.", "threshold_shift_of_all_cells_V": {"mean": -0.279, "standard_error": 0.066, "cells": 128, "mean_from_the_stack_with_no_layer": -0.014}, "r2SCAN": {"vacuum_step_hafnia_less_silica_eV": -0.441, "slab_gap_eV": 4.193, "highest_filled_state_shares": {"O": 0.96, "Si": 0.0, "Hf": 0.04, "Th": 0.0, "Mg": 0.0}, "lowest_empty_state_shares": {"O": 0.61, "Si": 0.14, "Hf": 0.04, "Th": 0.17, "Mg": 0.04}, "threshold_shift_V": -1.079, "largest_force_left_eV_per_angstrom": 0.089, "dopants": {"Mg": {"effective_coordination_number": 4.03, "oxygen_bond_angstrom": 2.033, "share_of_its_oxygens_on_Si": 0.67, "share_of_its_oxygens_on_Hf": 0.25}, "Th": {"effective_coordination_number": 5.05, "oxygen_bond_angstrom": 2.302, "share_of_its_oxygens_on_Si": 0.36, "share_of_its_oxygens_on_Hf": 0.68}}, "Si_O_Si_bridges": 42, "oxygens_on_one_Si": 12, "O_O_bonds": 0}, "structure_from_the_learned_potentials": {"cell_angstrom": [10.5, 10.5, 29.0], "elements": "O Si O Si O O O Si O O Si Si O O Si Si O Si O Si O O O O O O Si O O Si Si O Si O O O O O O O O O Si O Si Si Si Si O O O O O O O O Si Si O O O O Si Si O O Si O O O O Si O O Hf O Hf O O O O O O O Hf Hf O Hf O O O O O O O O O O O Hf O Hf O O O Hf Hf O Hf O Hf O O O O Hf O O O O O Hf Hf Hf O Hf O Hf O O O O O Hf Hf O Hf Hf Hf O Hf O Hf O O Th O Th Th Mg O O Th Mg Mg Mg O O O O O O O O", "tags": "10011010111001110001011000111001110010000001100101111000100010110011111012112111111111122212211122222221211122212221212122211111222121122221112211111111111111111111", "positions_angstrom": [[6.487, 0.355, 14.909], [8.084, 5.656, 6.644], [2.458, 1.23, 7.84], [1.872, 0.716, 12.071], [4.059, 6.06, 9.96], [4.621, 7.228, 5.549], [2.431, 3.091, 9.908], [8.967, 0.831, 7.228], [4.147, 7.06, 12.314], [5.887, 8.11, 10.637], [2.719, 3.386, 11.477], [7.81, 8.662, 6.845], [7.625, 8.585, 8.478], [8.513, 0.238, 12.997], [3.124, 6.333, 11.262], [6.594, 9.195, 9.63], [8.011, 5.58, 8.272], [2.859, 3.557, 5.811], [8.404, 7.239, 6.317], [4.359, 7.268, 15.845], [5.014, 1.647, 7.286], [6.88, 1.525, 17.532], [6.744, 6.492, 12.568], [6.356, 9.006, 6.213], [0.539, 3.223, 8.008], [4.599, 8.04, 8.012], [7.661, 2.926, 10.554], [8.701, 6.623, 10.854], [6.926, 3.191, 11.954], [5.016, 5.669, 5.963], [3.93, 6.607, 8.438], [7.15, 10.208, 10.774], [1.237, 7.395, 9.268], [2.4, 4.969, 11.832], [9.648, 1.973, 6.279], [4.716, 5.544, 7.541], [1.26, 0.615, 10.55], [10.43, 6.488, 8.996], [6.643, 5.344, 5.879], [5.637, 10.237, 8.802], [2.336, 6.854, 8.196], [2.965, 3.714, 7.422], [6.07, 1.26, 8.433], [8.698, 4.16, 10.115], [6.45, 9.221, 14.922], [10.417, 3.417, 6.49], [4.815, 8.59, 6.483], [8.535, 0.248, 11.424], [9.85, 0.458, 8.522], [9.656, 9.722, 10.827], [8.752, 1.728, 10.782], [3.449, 0.423, 12.104], [1.876, 7.25, 10.779], [3.967, 4.629, 5.216], [7.546, 1.38, 7.786], [0.984, 8.976, 9.088], [5.66, 7.686, 12.203], [3.644, 0.997, 6.698], [3.87, 9.921, 6.268], [9.304, 4.615, 6.259], [4.194, 3.129, 11.98], [1.226, 3.705, 5.507], [9.015, 5.693, 9.546], [8.457, 6.532, 12.461], [8.76, 9.914, 6.44], [3.258, 1.998, 5.451], [0.199, 10.236, 9.694], [5.937, 8.837, 13.34], [6.354, 2.354, 9.643], [2.931, 7.505, 15.141], [1.133, 10.321, 13.198], [2.073, 2.758, 8.374], [10.064, 5.556, 17.841], [3.192, 9.097, 21.962], [7.331, 2.174, 15.716], [7.429, 4.129, 16.54], [1.439, 7.983, 22.248], [5.308, 5.995, 15.38], [2.086, 0.034, 16.254], [9.991, 2.662, 17.988], [8.562, 5.397, 19.85], [8.465, 2.692, 20.112], [6.618, 3.959, 18.862], [6.122, 3.068, 14.451], [3.238, 3.545, 19.288], [3.191, 7.058, 19.374], [4.815, 2.464, 20.164], [10.19, 0.07, 23.351], [8.438, 4.167, 23.777], [4.937, 4.167, 23.784], [9.137, 7.672, 13.337], [8.441, 1.361, 23.726], [1.442, 9.421, 23.774], [5.061, 7.622, 20.13], [5.207, 8.677, 15.87], [1.336, 7.61, 20.2], [10.189, 9.097, 21.961], [8.438, 9.419, 23.777], [4.939, 6.61, 23.727], [3.191, 5.317, 23.353], [10.186, 1.32, 21.766], [3.192, 0.066, 23.353], [1.436, 6.611, 23.72], [3.084, 9.131, 18.818], [1.435, 1.363, 23.723], [10.212, 1.518, 19.589], [10.038, 6.879, 19.445], [2.106, 5.193, 18.979], [6.69, 0.068, 23.353], [3.192, 3.847, 21.962], [8.438, 2.732, 22.251], [5.56, 10.478, 19.422], [6.686, 3.848, 21.963], [3.191, 1.32, 21.771], [4.94, 9.418, 23.78], [8.674, 4.106, 18.279], [6.684, 6.571, 21.771], [8.272, 7.858, 20.116], [6.687, 9.099, 21.961], [1.502, 2.626, 20.129], [10.189, 6.569, 21.766], [8.438, 7.983, 22.25], [6.688, 5.316, 23.355], [0.998, 9.25, 17.47], [6.678, 6.586, 18.019], [3.633, 0.27, 19.697], [4.588, 5.194, 19.428], [5.565, 5.006, 17.208], [1.442, 4.169, 23.776], [3.191, 6.57, 21.769], [4.943, 1.361, 23.729], [9.599, 8.371, 18.01], [8.441, 6.608, 23.721], [2.837, 1.895, 16.253], [6.506, 5.888, 19.883], [10.19, 3.845, 21.962], [4.939, 7.98, 22.252], [1.441, 2.731, 22.249], [10.19, 5.317, 23.35], [4.015, 6.65, 17.358], [6.702, 1.773, 19.503], [7.777, 8.617, 15.614], [4.938, 2.73, 22.253], [6.688, 1.322, 21.769], [0.228, 8.848, 15.478], [10.428, 3.722, 13.982], [0.038, 5.601, 15.118], [1.683, 5.473, 16.706], [7.413, 9.058, 18.432], [9.833, 9.558, 13.755], [1.547, 7.381, 17.744], [8.357, 0.259, 19.353], [5.269, 1.466, 12.981], [9.408, 7.379, 15.384], [2.027, 9.261, 14.689], [6.7, 4.545, 13.328], [1.52, 3.272, 15.566], [3.768, 3.812, 17.206], [0.758, 0.017, 18.955], [9.144, 2.394, 14.956], [1.64, 2.427, 12.349], [8.702, 5.054, 13.105], [3.213, 1.604, 18.296], [3.918, 1.545, 14.731]]}, "structure_after_r2SCAN": {"cell_angstrom": [10.5, 10.5, 29.0], "elements": "O Si O Si O O O Si O O Si Si O O Si Si O Si O Si O O O O O O Si O O Si Si O Si O O O O O O O O O Si O Si Si Si Si O O O O O O O O Si Si O O O O Si Si O O Si O O O O Si O O Hf O Hf O O O O O O O Hf Hf O Hf O O O O O O O O O O O Hf O Hf O O O Hf Hf O Hf O Hf O O O O Hf O O O O O Hf Hf Hf O Hf O Hf O O O O O Hf Hf O Hf Hf Hf O Hf O Hf O O Th O Th Th Mg O O Th Mg Mg Mg O O O O O O O O", "tags": "10011010111001110001011000111001110010000001100101111000100010110011111012112111111111122212211122222221211122212221212122211111222121122221112211111111111111111111", "positions_angstrom": [[6.471, 0.39, 14.686], [8.084, 5.656, 6.644], [2.458, 1.23, 7.84], [1.961, 0.751, 11.883], [4.033, 6.043, 9.952], [4.621, 7.228, 5.549], [2.475, 3.15, 9.872], [8.967, 0.831, 7.228], [4.119, 7.102, 12.258], [5.845, 8.11, 10.547], [2.775, 3.435, 11.436], [7.81, 8.662, 6.845], [7.625, 8.585, 8.478], [8.558, 0.192, 12.969], [3.095, 6.346, 11.246], [6.596, 9.199, 9.611], [8.011, 5.58, 8.272], [2.859, 3.557, 5.811], [8.404, 7.239, 6.317], [4.427, 7.251, 15.519], [5.014, 1.647, 7.286], [6.923, 1.507, 17.212], [6.694, 6.506, 12.456], [6.356, 9.006, 6.213], [0.539, 3.223, 8.008], [4.599, 8.04, 8.012], [7.679, 2.951, 10.546], [8.678, 6.625, 10.809], [6.943, 3.266, 11.92], [5.016, 5.669, 5.963], [3.93, 6.607, 8.438], [7.176, 10.199, 10.75], [1.233, 7.399, 9.258], [2.358, 4.99, 11.818], [9.648, 1.973, 6.279], [4.716, 5.544, 7.541], [1.243, 0.719, 10.408], [10.43, 6.488, 8.996], [6.643, 5.344, 5.879], [5.637, 10.237, 8.802], [2.336, 6.854, 8.196], [2.965, 3.714, 7.422], [6.07, 1.26, 8.433], [8.756, 4.144, 10.077], [6.48, 9.272, 14.736], [10.417, 3.417, 6.49], [4.815, 8.59, 6.483], [8.559, 0.241, 11.406], [9.85, 0.458, 8.522], [9.693, 9.727, 10.821], [8.751, 1.737, 10.791], [3.535, 0.503, 11.73], [1.848, 7.261, 10.772], [3.967, 4.629, 5.216], [7.546, 1.38, 7.786], [0.984, 8.976, 9.088], [5.63, 7.695, 12.106], [3.644, 0.997, 6.698], [3.87, 9.921, 6.268], [9.304, 4.615, 6.259], [4.26, 3.272, 11.923], [1.226, 3.705, 5.507], [9.026, 5.694, 9.532], [8.39, 6.533, 12.411], [8.76, 9.914, 6.44], [3.258, 1.998, 5.451], [0.208, 10.242, 9.669], [5.959, 8.88, 13.174], [6.359, 2.339, 9.655], [3.016, 7.516, 14.807], [1.257, 10.296, 12.97], [2.073, 2.758, 8.374], [10.062, 5.604, 17.45], [3.189, 9.143, 21.576], [7.389, 2.186, 15.44], [7.502, 4.151, 16.185], [1.437, 8.028, 21.861], [5.37, 5.981, 15.001], [2.068, 0.077, 16.007], [9.972, 2.655, 17.61], [8.572, 5.41, 19.5], [8.472, 2.744, 19.743], [6.631, 3.964, 18.483], [6.006, 3.044, 14.34], [3.234, 3.554, 18.946], [3.202, 7.058, 19.002], [4.828, 2.496, 19.793], [10.188, 0.116, 22.964], [8.436, 4.213, 23.39], [4.935, 4.212, 23.397], [9.08, 7.686, 13.251], [8.439, 1.407, 23.339], [1.439, 9.467, 23.388], [5.083, 7.659, 19.734], [5.25, 8.669, 15.666], [1.334, 7.657, 19.806], [10.187, 9.143, 21.575], [8.436, 9.465, 23.39], [4.937, 6.656, 23.34], [3.189, 5.363, 22.966], [10.184, 1.366, 21.379], [3.189, 0.112, 22.967], [1.434, 6.657, 23.333], [3.099, 9.147, 18.428], [1.433, 1.408, 23.336], [10.196, 1.526, 19.23], [10.03, 6.885, 19.093], [2.121, 5.206, 18.61], [6.687, 0.114, 22.966], [3.19, 3.893, 21.575], [8.436, 2.777, 21.864], [5.554, 10.509, 19.05], [6.683, 3.894, 21.576], [3.189, 1.366, 21.384], [4.938, 9.464, 23.393], [8.707, 4.136, 17.922], [6.682, 6.617, 21.384], [8.262, 7.868, 19.744], [6.685, 9.145, 21.574], [1.482, 2.682, 19.755], [10.187, 6.615, 21.38], [8.436, 8.028, 21.864], [6.686, 5.362, 22.968], [1.064, 9.256, 17.232], [6.705, 6.562, 17.65], [3.627, 0.273, 19.345], [4.606, 5.202, 19.073], [5.589, 4.968, 16.873], [1.44, 4.215, 23.39], [3.188, 6.616, 21.382], [4.941, 1.407, 23.342], [9.642, 8.375, 17.678], [8.438, 6.654, 23.334], [2.839, 1.909, 15.93], [6.514, 5.905, 19.521], [10.188, 3.891, 21.575], [4.937, 8.026, 21.865], [1.439, 2.777, 21.862], [10.188, 5.363, 22.963], [4.08, 6.597, 16.999], [6.712, 1.805, 19.16], [7.791, 8.704, 15.492], [4.936, 2.776, 21.867], [6.686, 1.368, 21.382], [0.316, 8.836, 15.229], [10.429, 3.752, 13.684], [0.146, 5.65, 14.769], [1.745, 5.49, 16.328], [7.385, 9.086, 18.094], [9.956, 9.497, 13.546], [1.65, 7.378, 17.371], [8.378, 0.295, 19.03], [5.313, 1.479, 12.765], [9.46, 7.41, 15.302], [2.123, 9.284, 14.477], [6.554, 4.625, 13.338], [1.534, 3.288, 15.251], [3.794, 3.798, 16.849], [0.819, 0.044, 18.706], [9.18, 2.39, 14.646], [1.719, 2.426, 12.248], [8.602, 5.068, 13.054], [3.209, 1.616, 17.966], [3.84, 1.401, 14.392]]}, "run_times": ["melt and quench of 2 cells with the learned potential PET-MAD, 64 runs (164 atoms): 2,047 to 6,307 s each on 4 vCPUs (AMD EPYC, Intel Xeon).", "r²SCAN relaxation, 128 runs (164 atoms): 174 to 1,179 s each on 16 vCPUs (AMD EPYC, Intel Xeon).", "HSE06 single point, 4 runs (164 atoms): 700 to 747 s each on 16 vCPUs (AMD EPYC)."]}